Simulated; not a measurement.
{"title": "On bare α-MoO₃(010), PCl₃ hands one Cl to one Mo atom, while the rest of it bonds to an O atom", "sort": "barrier of a ligand's transfer to an oxide", "process": "A model of a step in thermal atomic layer etching. Materials and reagents are varied systematically, so this pair needn't be a known or workable etch.", "equation": "O* + PCl₃ → O–PCl₂* + Cl*", "notation": "A star marks what is bound to the surface. Each gas is the one written molecule, though some would condense or form dimers, as those of Al and Ga do strongly.", "surface": "bare α-MoO₃(010). The reacting atom is one of the top Mo atoms, chosen for its low coordination. It starts with 6 O as neighbours. Only paths that hand the ligand to that atom were searched.", "series": [{"series": "On oxides, PCl₃ hands one Cl to a metal atom, while the rest of it bonds to an O atom", "what_changes": "the surface", "here": "bare α-MoO₃(010)"}, {"series": "On bare α-MoO₃(010), a reagent hands one Cl to one Mo atom, while the rest of it bonds to an O atom", "what_changes": "the reagent", "here": "PCl₃"}], "method": {"slab": "The slab was cut from the bulk crystal, with one double layer of octahedra, of which the lower Mo and two in three of their O are held. For this record DFT relaxed all but the 27 held atoms of the slab's 72 (Mo₁₈O₅₄), in a periodic cell of 11.04 by 11.71 Å at 90° (1.29 nm²) that is 22.5 Å high.", "dft": "Plane-wave PAW DFT, with a cutoff of 540 eV (around which the plane waves fade out), the Γ point alone, Gaussian smearing of 0.02 eV and a dipole correction. Each gas is one molecule in a box, at the same cutoff. Structures were converged on r²SCAN+rVV10's own forces, to 0.03 eV/Å unless a doubt says otherwise, by our optimiser, in which a learned potential only chooses the next point. Each energy is then a single point with a search for lower electronic states, magnetic ones included. The values in HSE06-D3(BJ), rev-vdW-DF2 and RPBE are such single points on r²SCAN+rVV10's structures, and not those methods' own minima or saddles. RPBE has no dispersion term, so can put a state that dispersion binds, as it does a large adsorbed molecule, far too high.", "search": "Paths were searched with the potential PET-MAD (PET-MAD-S 1.6, learned from r²SCAN without spin), with D3(BJ) added. From 24 choices of reacting atoms it relaxed 459 poses with the bonds half made, tried to climb from 58 of them to saddles, and drove the bonds from 30 other starts, and found 24 paths, repeats included. The choices were of these sorts: P goes to a terminal O of the same Mo atom; P goes to a bridging O of the same Mo atom; P goes to a terminal O that isn't bonded to that Mo atom; P goes to a bridging O that isn't bonded to that Mo atom. One of the lowest paths was then tried in the DFT run that was kept. A path, or another reaction altogether, may exist.", "zero_point_terms": "They are harmonic, from the vibrations of 14 atoms at and around the reacting bonds, with all the others held.", "warnings": "The optimiser's points go through the program's interface for dynamics, which can warn of a trajectory's energy whenever the search jumps to an unrelated structure. A real change of electronic state at a given structure shows against its single point, and is then listed as a doubt."}, "known_errors": ["This sort of step hasn't been checked against measurements on surfaces.", "A search with twice the effort and another seed led DFT to a highest saddle or a product over 0.1 eV lower in 8 of 28 repeated cases (by up to 1.19 eV), and to another sort of outcome in 3. On bare oxides alone, it found a lower one in 4 of 7. A finer k-mesh changed 14 cases' energies by 0.003 eV on average (0.4% of their mean size), and by at most 0.01.", "Molecules and crystals passed our check of the changes between like cases, against measured or tabulated enthalpies, which include the vibrations that these energies lack. r²SCAN+rVV10's mean errors, with their shares of the enthalpies' mean size, were 0.17 eV (5%) for 19 sublimations of halides, 0.10 eV (9%) for 13 gaseous dimers and adducts, 0.31 eV (33%) for 9 gas reactions that each exchange two to four F for Cl (half of it from InF₃ alone) and 0.33 eV (35%) for 4 reactions that form gaseous acetylacetonates. In the first two groups its values mostly lie above the enthalpies. On r²SCAN+rVV10's structures the four shares were 4, 8, 50 and 52% in HSE06-D3(BJ); 11, 10, 39 and 46% in rev-vdW-DF2; 43, 42, 41 and 53% in RPBE; 4, 5, 35 and 24% in ωB97M-V.", "Energies are electronic ones, extrapolated to no smearing, with no zero-point, thermal or entropy terms and no spin–orbit coupling. They hold for this slab and coverage, and the slab's size wasn't varied for this case.", "Products in which the halogen has also taken the site of one of the surface's O weren't sought, so the series leave out the few that turned up. "], "doubts": ["The face's indices are those of the setting Pbnm. The slab is one sheet, which is too thin for a step that removes Mo.", "Some of these results are doubtful; see the notes after them."], "reacting_bonds": {"where_the_product's_search_began": "P goes to a bridging O that isn't bonded to that Mo atom", "bonds_to_form": ["Cl74–Mo55", "P73–O52"], "bonds_to_break": ["P73–Cl74"]}, "outcome": "No path for this step was found, so the barrier is unknown. The search ended thus: “The search hadn't ended after 540 DFT calculations.” The product is the lowest that a separate search with the potential found, relaxed by DFT.", "values": [{"quantity": "barrier", "definition": "No path was found.", "eV": null}, {"quantity": "adsorption energy, with the surface already a radical", "definition": "The energy of the adsorbed complex less that of the reactants apart. In that state the surface already has unpaired spins, so the gas isn't merely adsorbed. Only places near the reacting sites were searched.", "eV": {"r²SCAN+rVV10": -1.3, "HSE06-D3(BJ)": -1.29, "rev-vdW-DF2": -1.03, "RPBE": -0.07}, "agreement": "The slab's 3 methods with dispersion agree on the sign, and span 0.27 eV, or 21% of r²SCAN+rVV10's value. RPBE, without dispersion, has the same sign as r²SCAN+rVV10.", "zero_point_term_to_add_eV": {"r²SCAN+rVV10": 0.05}}, {"quantity": "reaction energy", "definition": "The energy of the surface after the step less that of the reactants apart. It's negative where the step releases energy.", "eV": {"r²SCAN+rVV10": -0.21, "HSE06-D3(BJ)": -0.76, "rev-vdW-DF2": 0.42, "RPBE": 1.63}, "agreement": "The slab's 3 methods with dispersion disagree on the sign, and span 1.18 eV, at least twice the size of r²SCAN+rVV10's value. RPBE, without dispersion, has the opposite sign to r²SCAN+rVV10.", "zero_point_term_to_add_eV": {"r²SCAN+rVV10": 0.09}}], "notes": ["HSE06-D3(BJ)'s values are less sure, since the program warned of the surface before the step, the adsorbed complex and the surface after the step (dispersion reference change, gap may close).", "D3's coefficients for Mo switch near these structures, by a step of about 0.16 eV for each such atom, so HSE06-D3(BJ)'s values, and any that build on them, are less sure.", "rev-vdW-DF2's values are less sure, since the program warned of the surface after the step (changed order).", "In rev-vdW-DF2 the atoms' moments differ much from r²SCAN+rVV10's in the adsorbed complex.", "RPBE's values are less sure, since the program warned of the surface after the step (changed order)."], "states": {"about": "All of these are r²SCAN+rVV10's, unless a key names another method. An atom's number is its place in the cell, and a bonded neighbour is any atom within about 1.3 times the sum of the covalent radii, which at a saddle can be a mere contact. Energies count from the surface before the step, with any arriving gas far away. Atoms' moments are Hirshfeld's. A slab's gap and edges are those of the whole thin slab at its k-points, surface states and underside included, so they aren't the material's own. Where a molecule has no bound empty level, its LUMO is a state of its box. The dipole is the whole cell's, and is positive where its positive end is on top. A bond is called parted once it's over a fifth longer than at first, so its atoms can still be bonded neighbours.", "in_order": [{"state": "the surface before the step", "is": "a minimum", "bonded_neighbours_Å": {"O52": "Mo61 1.75, Mo62 2.18", "Mo55": "O64 1.67, O46 1.75, O37 1.93, O43 1.94, O48 2.18, O28 2.40"}, "bader_charges_e": {"O52": -0.97, "Mo55": 2.8}, "gap_eV": {"r²SCAN+rVV10": 2.68, "HSE06-D3(BJ)": 3.66}, "band_edges_from_the_vacuum_eV": {"r²SCAN+rVV10": {"highest_filled": -9.24, "lowest_empty": -6.57}, "HSE06-D3(BJ)": {"highest_filled": -9.99, "lowest_empty": -6.33}}, "dipole_e_Å": 0.03}, {"state": "the arriving gas", "is": "a molecule of PCl₃", "lengths_Å": {"P73–Cl74": 2.06}, "bonded_neighbours_Å": {"P73": "Cl75 2.06, Cl74 2.06, Cl76 2.06", "Cl74": "P73 2.06"}, "bader_charges_e": {"P73": 1.64, "Cl74": -0.55}, "homo_lumo_gap_eV": {"r²SCAN+rVV10": 5.21, "HSE06-D3(BJ)": 6.04}}, {"state": "the adsorbed complex", "is": "a minimum off the path, the lowest that was found with the gas whole, which may lie at another site", "energy_eV": -1.3, "lengths_Å": {"P73–Cl74": 1.96, "P73–O71": 1.49, "P73–Mo62": 3.37}, "bonded_neighbours_Å": {"Mo62": "O53 1.73, O44 1.93, O41 1.93, O52 2.03, O35 2.05, O71 2.11", "O71": "P73 1.49, Mo62 2.11", "P73": "O71 1.49, Cl74 1.96, Cl75 1.96, Cl76 1.97", "Cl74": "P73 1.96"}, "bader_charges_e": {"Mo62": 2.66, "O71": -1.45, "P73": 3.27, "Cl74": -0.55, "sum over the atoms from the gas": 1.6}, "moments_muB": {"cell": 0.0, "Mo55": -0.07}, "gap_eV": {"r²SCAN+rVV10": 0.32, "HSE06-D3(BJ)": 0.7}, "dipole_e_Å": 0.97, "other_bonds_since_the_reactants": "O71–P73 formed, and Mo62–O71 parted"}, {"state": "the surface after the step", "is": "a minimum", "energy_eV": -0.21, "lengths_Å": {"Cl74–Mo55": 2.34, "P73–O52": 1.54, "P73–Cl74": 4.42}, "bonded_neighbours_Å": {"O52": "P73 1.54, Mo62 2.30, Mo61 2.34", "Mo55": "O64 1.67, O46 1.75, O37 1.95, O48 2.26, O43 2.53, Cl74 2.34", "P73": "O71 1.52, O52 1.54, Cl76 1.96, Cl75 1.96", "Cl74": "Mo55 2.34"}, "bader_charges_e": {"O52": -1.48, "Mo55": 2.67, "P73": 3.5, "Cl74": -0.5, "sum over the atoms from the gas": 1.84}, "moments_muB": {"cell": -2.0, "Mo55": 0.0}, "gap_eV": {"r²SCAN+rVV10": 0.52, "HSE06-D3(BJ)": 1.23}, "band_edges_from_the_vacuum_eV": {"r²SCAN+rVV10": {"highest_filled": -6.45, "lowest_empty": -5.93}, "HSE06-D3(BJ)": {"highest_filled": -6.92, "lowest_empty": -5.69}}, "dipole_e_Å": 0.52, "other_bonds_since_the_reactants": "O71–P73 formed, and O28–Mo55, O43–Mo55, O52–Mo61 and Mo62–O71 parted"}]}, "structures": {"about": "Positions in Å of the reacting groups and the atoms that hold them, with the vacuum along +z. The minima and saddles are r²SCAN+rVV10's. The slab is periodic in its plane, so two bonded atoms may be printed a cell apart.", "the surface before the step": "O28 11.95 -0.01 8.18; O37 13.79 -0.01 10.04; O43 10.11 -0.01 10.04; O46 11.95 2.02 10.31; O48 11.95 -1.89 10.31; O52 8.27 2.02 10.31; Mo55 11.95 0.28 10.56; Mo61 8.27 0.28 10.56; Mo62 8.27 4.18 10.56; O64 11.95 0.13 12.22; O71 8.27 4.04 12.22", "the surface after the step": "O28 11.95 -0.02 8.06; O37 13.84 -0.03 10.00; O43 10.00 0.09 10.08; O46 11.81 1.90 10.47; O48 12.04 -1.78 10.40; O52 8.23 2.07 11.19; Mo55 12.29 0.35 11.12; Mo61 8.31 -0.19 10.60; Mo62 8.26 4.21 10.34; O64 13.28 0.89 12.35; O71 8.09 4.13 12.40; P73 8.15 2.62 12.63; Cl74 11.05 -0.72 12.79; Cl75 9.70 2.17 13.73; Cl76 6.57 2.00 13.60"}, "notes_on_the_results": {"doubts": ["In the adsorbed complex the surface's own atoms have moments of 1.3 μB in all, where they had almost none. So an electron has already passed, or a bond has opened, and any value that counts from that state isn't from the unreacted gas.", "In the adsorbed complex P73–O71 is only 1.49 Å long, as a double bond is. So the gas has all but taken that O from the surface, and values that count from or to this state include that reaction.", "The single point of the surface after the step has a force of 0.26 eV/Å, where the run that made its structure had 0.03.", "The program warned of the electronic state or energy of the surface after the step (changed order)."]}, "run_times": ["search for a molecule's low forms with the learned potential OrbMol-v2 (4 atoms): 13 s on 8 vCPUs (Intel Xeon).", "search for the step's paths with the learned potential PET-MAD and D3(BJ), 2 runs (76 atoms): 2,657 to 5,675 s each on 16 vCPUs (AMD EPYC, Intel Xeon).", "r²SCAN+rVV10 relaxation, with the learned potential PET-MAD choosing the steps, 13 runs (72 to 76 atoms): 51 to 1,500 s each on 16 vCPUs (AMD EPYC, Intel Xeon).", "r²SCAN+rVV10 single point, with a search for lower electronic states, 13 runs (72 to 76 atoms): 62 to 448 s each on 16 vCPUs (AMD EPYC, AMD EPYC 9R45, Intel Xeon).", "r²SCAN+rVV10 relaxation of a molecule in the DFT code, with the learned potential PET-MAD choosing the steps (4 atoms): 23 s on 8 vCPUs (AMD EPYC).", "r²SCAN+rVV10 single point of a molecule in the DFT code, with a search for lower electronic states (4 atoms): 28 s on 8 vCPUs (AMD EPYC).", "r²SCAN+rVV10 search for saddles and their ends in the DFT code, with the learned potential PET-MAD choosing the steps, 2 runs (76 atoms): 4,565 to 9,031 s each on 16 vCPUs (AMD EPYC, Intel Xeon).", "search for the lowest product with the learned potential PET-MAD and D3(BJ) (76 atoms): 602 s on 16 vCPUs (AMD EPYC).", "rev-vdW-DF2 single point of a molecule in the DFT code, with a search for lower electronic states (4 atoms): 19 s on 8 vCPUs (Intel Xeon).", "RPBE single point of a molecule in the DFT code, with a search for lower electronic states (4 atoms): 11 s on 8 vCPUs (Intel Xeon).", "HSE06-D3(BJ) single point of a molecule in the DFT code, with a search for lower electronic states (4 atoms): 16 s on 8 vCPUs (AMD EPYC).", "rev-vdW-DF2 single point, with a search for lower electronic states, 4 runs (72 to 76 atoms): 44 to 152 s each on 16 vCPUs (AMD EPYC, Intel Xeon).", "RPBE single point, with a search for lower electronic states, 4 runs (72 to 76 atoms): 22 to 124 s each on 16 vCPUs (AMD EPYC, Intel Xeon).", "HSE06-D3(BJ) single point, with a search for lower electronic states (72 atoms): 12 s on one H200.", "HSE06-D3(BJ) single point, with a search for lower electronic states, 2 runs (76 atoms): 330 to 438 s each on 16 vCPUs (AMD EPYC).", "r²SCAN+rVV10 force constants by finite differences in the DFT code, 4 runs (72 to 76 atoms): 329 to 2,564 s each on 16 vCPUs (AMD EPYC, Intel Xeon, Intel Xeon 6975P-C).", "r²SCAN+rVV10 force constants by finite differences in the DFT code (4 atoms): 55 s on 8 vCPUs (AMD EPYC).", "HSE06-D3(BJ) single point, with a search for lower electronic states (76 atoms): 18 s on one H100."]}